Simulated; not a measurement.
{"formula": "Rb2NaAlP2", "space_group": "Ibam", "property": "band gap", "method": {"name": "HSE06, without phonons or spin–orbit coupling, but for the values that name the coupling", "program": "dft", "known_error": "In our tests on 150 semiconductors to which it gave 1 to 4 eV, HSE06 missed the measured gap by 0.3 eV on average, and was up to about 1 eV too narrow in ionic ones."}, "notes": ["HSE06's band edges were sought on its k-mesh, at points where the ground state's bands lie at or near their edges, and where its own levels pointed to a narrower gap. So a place that symmetry doesn't fix is usually taken from those bands, and is only rough.", "Coordinates of k are in the reciprocal axes of the conventional cell."], "values": {"band_gap_eV": 2.31, "gap_type": "indirect", "valence_top_at": "near k = (0.42, 0, 0)", "conduction_bottom_at": "Γ", "least_direct_gap_eV": 2.59, "least_direct_gap_at": "Γ", "band_gap_with_spin_orbit_eV": 2.31}, "structure": {"cell": {"a": 6.639, "b": 15.108, "c": 6.325}, "sites": [["Rb", "8j", 0.23, 0.1763, 0], ["Na", "4a", 0, 0, 0.25], ["Al", "4b", 0.5, 0, 0.25], ["P", "8j", 0.198, 0.413, 0]], "relaxed_in": "r²SCAN+rVV10", "starting_structure": "a calculated one, made by putting other elements into a structure from the Materials Project or the Crystallography Open Database and relaxing it with the learned potential PET-OMat"}, "ground_state": {"method": "r²SCAN+rVV10", "program": "dft", "energy_above_hull_meV_per_atom": 0, "band_gap_eV": 1.98, "magnetic_order": "none"}, "notes_on_the_results": {"notes": ["Spin–orbit coupling doesn't change the gap in r²SCAN on this structure, and so is taken not to change HSE06's."]}, "run_times": {"this_property": ["HSE06 single point with band energies (12 atoms, 32 k-points, bands at 10 k-points): 18 s on 16 vCPUs (AMD EPYC).", "r²SCAN single point, 2 runs (12 atoms): 7 s (32 k-points) and 9 s (120 k-points) on 4 vCPUs.", "r²SCAN single point with band energies, 2 runs (12 atoms, 32 k-points): 7 s (bands at 11 k-points) and 9 s (bands at 48 k-points) on 4 vCPUs (AMD EPYC).", "r²SCAN+SOC single point with band energies (12 atoms, 32 k-points, with a search for the band edges over many further k-points): 8 s on 16 vCPUs (AMD EPYC).", "Together these used 9.1 vCPU-minutes.", "Of these, the runs added for a study of the band edges with spin–orbit coupling (methods run: r²SCAN, r²SCAN+SOC) used 4.3 vCPU-minutes.", "A calculation may also rest on runs that weren't added for it."]}}